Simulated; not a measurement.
{"material": "amorphous Al₅₆Ta₂₅Sr₁₉ oxide", "family": "amorphous high-κ oxides", "design": {"base": "Al", "second": "Ta", "second_percent": 25, "third": "Sr", "third_percent": 19, "fourth": null, "fourth_percent": 0, "nitrogen": 0}, "nominal_atomic_percent": {"Al": 21.09, "O": 62.34, "Sr": 7.16, "Ta": 9.42}, "method": "One cell of this glass, which learned potentials quenched from the melt and DFT then relaxed. One cell's values scatter about the glass's. Springs kept the hot anions from pairing. So fast a quench leaves more disorder than a real glass has, and the composition may really crystallise or unmix. VASP then calculated the cells in r²SCAN+rVV10 at one k-point, without spin. A cell counts as relaxed if no force is over 0.15 eV/Å. A learned potential proposes how the ions follow a strain or a field, and directions in which it slides are pinned. That can leave one cell's modulus a fifth too high. The moduli are Voigt's averages, an upper bound. Neighbours are counted within 1.32 times the cation's usual distance to its three nearest anions, and their means are over the cations. The mean bond length averages each kind of bond's median. The formation energy is from the elements' crystals and molecules, whose runs had their own cutoff and k-meshes, with no correction. The electrons' responses are plain r²SCAN's. The spectrum is of independent electrons on a finer mesh, with the empty bands raised by HSE06's shift. Tauc's line is fitted where α is 30,000 to 200,000 per cm, and no gap is given where it ends well below the cells' lowest transitions. The index is at 633 nm, from ε∞ in a finite field, with that spectrum's dispersion.", "check_against_measurements": {"summary": "Against measurements on dense films and bulk glasses of oxides and oxynitrides, this method's mean error, and its root-mean-square error in a change, were: density 1% low and 5% (45 cases); Young's modulus 18% low and 21% (29 cases); index 1% high and 3% (34 cases); dielectric constant κ 3% low and 37% (76 cases); Tauc gap 13% low and 23% (31 cases, and 1 with no value). Over amorphous materials of all sorts, they were 1% high and 2% for 50 bond lengths, and 1% high and 13% for 53 coordination numbers. No formation energy or thermal conductivity was compared.", "properties": {"density": {"bar": "met", "least_change_taken_as_resolved": "12%"}, "Young's modulus": {"bar": "missed, with an error in a change of 21% (23% among films), against a bar of 11% and 64% for predicting no change", "least_change_taken_as_resolved": "26%"}, "refractive index": {"bar": "missed, with an error in a change of 4.1% among films, against a bar of 3.5% and 19% for predicting no change", "least_change_taken_as_resolved": "7%"}, "dielectric constant κ": {"bar": "missed, with an error in a change of 37% (45% among films), against a bar of 15% and 90% for predicting no change", "least_change_taken_as_resolved": "57%"}, "Tauc gap": {"bar": "missed, with an error in a change of 23%, against a bar of 9% and 39% for predicting no change", "least_change_taken_as_resolved": "26%"}, "mean bond length": {"bar": "missed, with an error in a change of 2.7% among films, against a bar of 2% and 22% for predicting no change", "least_change_taken_as_resolved": "4%"}, "mean coordination number": {"bar": "missed, with an error in a change of 13% (15% among films), against a bar of 10% and 69% for predicting no change", "least_change_taken_as_resolved": "17%"}}}, "atoms_in_the_cell": {"Al": 21, "O": 61, "Sr": 7, "Ta": 9}, "density_g_per_cm3": 4.792, "youngs_modulus_gpa": 98.307, "mean_coordination": 5.27, "mean_bond_length_angstrom": 2.064, "formation_energy_ev_per_atom": -3.197, "static_dielectric_constant": 9.952, "refractive_index": 1.773, "tauc_gap_ev": 5.172, "bulk_modulus_gpa": 92.307, "shear_modulus_gpa": 37.167, "electronic_dielectric_constant": 3.067, "hse06_gap_between_levels_at_gamma_ev": 4.909, "failures": [], "structure_from_the_learned_potential": {"cubic_cell_side_angstrom": 10.952, "positions_angstrom": {"Al": [[2.539, 5.398, 5.479], [5.963, 0.443, 0.052], [0.238, 6.635, 3.965], [0.925, 9.05, 1.941], [10.559, 3.721, 3.492], [3.226, 10.679, 1.135], [0.934, 5.657, 1.131], [7.084, 3.53, 6.279], [10.225, 10.422, 4.449], [8.521, 7.791, 5.078], [10.949, 8.349, 10.66], [9.856, 2.206, 6.15], [0.253, 10.786, 7.252], [5.381, 1.631, 5.64], [8.622, 2.029, 1.547], [7.701, 1.349, 4.333], [9.591, 8.332, 8.218], [4.486, 4.582, 7.315], [2.894, 8.437, 3.69], [6.633, 3.139, 10.827], [0.438, 1.002, 2.097]], "O": [[9.703, 2.675, 9.527], [5.452, 3.094, 6.903], [4.211, 0.681, 6.834], [10.749, 4.989, 10.887], [7.033, 9.923, 0.181], [3.944, 8.969, 8.226], [1.058, 8.071, 3.493], [10.345, 3.757, 5.314], [3.1, 6.868, 4.599], [6.52, 0.304, 5.218], [9.44, 1.042, 4.865], [9.026, 3.255, 2.914], [9.338, 8.273, 0.347], [1.538, 1.482, 4.821], [10.811, 1.502, 7.381], [7.201, 3.831, 9.247], [7.959, 8.52, 8.827], [8.012, 6.081, 10.063], [5.635, 0.106, 9.207], [3.962, 1.538, 4.505], [0.817, 7.401, 0.977], [8.011, 5.023, 6.073], [7.766, 0.925, 2.656], [0.093, 10.429, 2.895], [1.997, 10.937, 7.654], [4.309, 4.635, 9.222], [5.735, 7.363, 10.022], [0.009, 7.624, 9.079], [9.317, 7.425, 6.671], [2.723, 4.858, 7.127], [2.213, 0.936, 1.914], [2.586, 5.338, 0.52], [0.549, 10.186, 5.668], [7.388, 1.549, 0.119], [10.066, 5.006, 8.072], [2.727, 9.17, 1.982], [6.682, 2.762, 4.741], [0.644, 9.85, 0.336], [8.236, 3.756, 0.619], [5.038, 2.266, 10.725], [5.848, 5.841, 7.696], [8.299, 2.449, 6.894], [5.527, 5.564, 3.013], [10.048, 10.029, 8.244], [0.722, 6.0, 5.56], [4.669, 8.158, 3.334], [8.891, 9.308, 4.427], [10.173, 1.419, 0.964], [0.76, 2.629, 2.812], [3.014, 10.868, 10.304], [4.602, 5.256, 5.606], [3.113, 9.744, 4.828], [9.437, 6.495, 4.279], [6.939, 7.522, 1.528], [6.766, 7.492, 5.085], [2.461, 4.084, 4.303], [5.689, 4.711, 0.334], [2.257, 2.963, 10.088], [0.302, 5.291, 2.778], [4.918, 10.864, 1.353], [3.592, 3.237, 1.894]], "Sr": [[1.518, 5.532, 8.999], [6.061, 8.305, 7.456], [6.577, 9.774, 2.923], [0.673, 1.149, 9.95], [4.483, 7.0, 1.163], [8.205, 0.858, 8.724], [7.836, 5.377, 2.395]], "Ta": [[3.861, 10.702, 8.63], [7.562, 8.188, 10.823], [9.213, 4.341, 9.958], [3.69, 3.655, 10.934], [2.688, 2.519, 3.38], [2.592, 0.276, 5.717], [9.798, 5.448, 6.3], [6.177, 5.575, 9.521], [5.155, 6.603, 4.411]]}}, "structure_relaxed_by_dft": {"cubic_cell_side_angstrom": 10.945, "positions_angstrom": {"Al": [[2.547, 5.39, 5.481], [5.951, 0.441, 0.039], [0.239, 6.639, 3.972], [0.926, 9.045, 1.945], [10.556, 3.729, 3.487], [3.222, 10.671, 1.138], [0.935, 5.648, 1.137], [7.08, 3.532, 6.28], [10.222, 10.417, 4.443], [8.508, 7.785, 5.081], [0.022, 8.343, 10.651], [9.861, 2.208, 6.142], [0.261, 10.782, 7.247], [5.375, 1.634, 5.648], [8.61, 2.031, 1.541], [7.697, 1.352, 4.332], [9.595, 8.325, 8.212], [4.474, 4.575, 7.313], [2.894, 8.434, 3.694], [6.631, 3.129, 10.809], [0.438, 1.01, 2.102]], "O": [[9.679, 2.656, 9.517], [5.448, 3.092, 6.905], [4.207, 0.694, 6.835], [10.743, 4.97, 10.895], [7.03, 9.915, 0.178], [3.925, 8.955, 8.224], [1.061, 8.073, 3.5], [10.343, 3.754, 5.308], [3.098, 6.872, 4.613], [6.523, 0.308, 5.229], [9.438, 1.045, 4.857], [9.021, 3.251, 2.915], [9.357, 8.284, 0.346], [1.521, 1.485, 4.784], [10.83, 1.511, 7.365], [7.199, 3.838, 9.23], [7.965, 8.512, 8.829], [8.015, 6.077, 10.068], [5.643, 0.087, 9.184], [3.947, 1.538, 4.52], [0.83, 7.392, 0.979], [7.998, 5.026, 6.069], [7.748, 0.934, 2.652], [0.089, 10.423, 2.888], [2.002, 10.932, 7.648], [4.307, 4.634, 9.213], [5.75, 7.368, 10.021], [0.018, 7.617, 9.069], [9.309, 7.426, 6.67], [2.708, 4.824, 7.125], [2.21, 0.93, 1.921], [2.584, 5.333, 0.516], [0.558, 10.191, 5.658], [7.383, 1.535, 0.107], [10.043, 5.002, 8.079], [2.73, 9.169, 1.993], [6.673, 2.762, 4.741], [0.666, 9.844, 0.335], [8.22, 3.741, 0.621], [5.039, 2.252, 10.697], [5.819, 5.851, 7.69], [8.301, 2.45, 6.881], [5.526, 5.56, 3.01], [10.035, 10.029, 8.229], [0.719, 5.998, 5.566], [4.669, 8.146, 3.332], [8.889, 9.301, 4.427], [10.162, 1.417, 0.97], [0.761, 2.648, 2.786], [3.024, 10.872, 10.305], [4.579, 5.237, 5.599], [3.123, 9.741, 4.828], [9.429, 6.489, 4.288], [6.949, 7.516, 1.539], [6.755, 7.493, 5.105], [2.453, 4.103, 4.279], [5.678, 4.699, 0.324], [2.25, 2.961, 10.074], [0.294, 5.298, 2.784], [4.918, 10.853, 1.351], [3.605, 3.22, 1.882]], "Sr": [[1.516, 5.514, 8.992], [6.06, 8.321, 7.482], [6.576, 9.769, 2.916], [0.657, 1.15, 9.949], [4.483, 7.001, 1.17], [8.172, 0.835, 8.7], [7.834, 5.365, 2.392]], "Ta": [[3.849, 10.698, 8.62], [7.575, 8.182, 10.821], [9.21, 4.335, 9.945], [3.686, 3.648, 10.927], [2.679, 2.522, 3.376], [2.588, 0.286, 5.699], [9.793, 5.448, 6.296], [6.167, 5.568, 9.514], [5.151, 6.598, 4.416]]}}, "run_times": ["melt and quench on the learned potential PET-MAD-S 1.6 (with VASP's single points, to correct its pressure), 6 runs (98 to 99 atoms): 6,268 to 6,761 s each on 4 vCPUs (AMD EPYC).", "r²SCAN+rVV10 relaxation in VASP, 6 runs (98 to 99 atoms): 296 to 412 s each on 16 vCPUs (AMD EPYC, Intel Xeon).", "r²SCAN response to a field in VASP, 4 runs (98 to 99 atoms): 676 to 2,237 s each on 16 vCPUs (AMD EPYC, Intel Xeon).", "r²SCAN+rVV10 force constants in VASP, 4 runs (98 to 99 atoms): 638 to 703 s each on 16 vCPUs (AMD EPYC, Intel Xeon).", "r²SCAN+rVV10 elastic constants in VASP, 5 runs (98 to 99 atoms): 806 to 1,832 s each on 16 vCPUs (AMD EPYC, Intel Xeon).", "HSE06 levels in VASP, 4 runs (98 to 99 atoms): 143 to 270 s each on 16 vCPUs (AMD EPYC, Intel Xeon).", "r²SCAN optical spectrum in VASP, 4 runs (98 to 99 atoms): 447 to 974 s each on 16 vCPUs (AMD EPYC, Intel Xeon).", "r²SCAN+rVV10 elastic constants in VASP, with no result: 1,029 s on 16 vCPUs (Intel Xeon)."]}